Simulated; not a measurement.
{"formula": "Pd3Te2", "space_group": "Cmcm", "property": "dilute substitutional solute", "of": {"solute": "Rh"}, "method": {"name": "r²SCAN supercell, relaxed in a fixed cell and corrected for its strain", "program": "dft", "known_error": "In pure non-magnetic metals, plain r²SCAN missed 22 measured heats of solution by 0.13 eV on average and up to 0.5, 32 changes of volume by 0.6 Å³ and up to 3.8, with transition metals' the worst, and 18 bindings with a vacancy by 0.07 eV and up to 0.2, and all three heats at saturation were 0.3 to 0.7 eV too high; no compound was checked."}, "notes": ["One atom of Rh took the place of one of Pd or Te in a supercell of 60 atoms that repeats every 11.7 Å, and the atoms were relaxed in the fixed cell. Each of four unlike sites was calculated.", "An element's sites are numbered in the order in which the structure lists them.", "The values leave out spin–orbit coupling.", "The remaining notes are on the crystal's structure and ground state.", "A real form can lie above another if it is made at high pressure or temperature. DFT can also misrank two forms, as r²SCAN puts rutile above anatase, and hcp Co above bcc."], "structure": {"cell": {"a": 3.895, "b": 12.776, "c": 7.969}, "sites": [["Pd", "4c", 0, 0.4666, 0.25], ["Pd", "8f", 0, 0.3371, 0.5684], ["Te", "4a", 0, 0, 0], ["Te", "4c", 0, 0.2587, 0.25]], "relaxed_in": "r²SCAN", "starting_structure": "a calculated one from the Materials Project"}, "values": {"replaces": "Pd", "site": ["Pd", "8f", 0, 0.3371, 0.5684], "heat_of_solution_from_its_element_eV": -0.11, "chemical_potential_of_the_replaced_atom_for_that_heat_from_its_element_eV": -0.27, "heat_of_solution_at_saturation_eV": 0.4, "change_of_volume_Å3_per_solute_atom": -2.7}, "ground_state": {"method": "r²SCAN", "program": "dft", "energy_above_hull_meV_per_atom": 63, "magnetic_order": "none"}, "notes_on_the_results": {"notes": ["Its heat of solution on Pd2 is −0.11 eV, counted from fcc Rh (space group Fm-3m), so dissolving it gives off heat. That is for the growth of the host that favours the solute most, with a chemical potential, counted from the element at 0 K, of −0.27 eV for Pd, in equilibrium with solid PdTe from the Materials Project. The heat would be −0.09 eV on Pd1, 1.41 eV on Te1 and 2.29 eV on Te2, in the growth that favours each. At saturation the heat on Pd2 is 0.40 eV, with chemical potentials, counted from the elements at 0 K, of −0.49 eV for Rh and −0.25 eV for Pd, in equilibrium with solid Pd₉Te₄ from the Materials Project and solid RhTe₂ (structure by analogy). That heat depends on how stable solid RhTe₂ really is, for which only a predicted structure was used. The higher the heat at saturation, the less dissolves.", "With the Rh on Pd2, relaxing moves the nearest atoms: 5 Te by 0.07 Å inwards on average; 5 Pd by under 0.01 Å on average. The Rh ends 0.05 Å off the site, and as nearest neighbours has 5 Te at 2.66 to 2.80 Å and 5 Pd at 2.94 to 3.13 Å. By the cell's stress and the host's bulk modulus, each atom of Rh would shrink the crystal by 2.7 Å³, or 14% of a mean atom's volume. The Rh has next to no moment.", "On Pd1 the Rh would change the volume by −1.9 Å³, has next to no moment, and has 5 Te at 2.59 to 2.73 Å and 4 Pd at 2.93 to 3.03 Å. On Te1 it would change the volume by −9.6 Å³, has a moment of 0.85 μB, and has 8 Pd at 2.74 to 2.80 Å. On Te2 it would change the volume by −7.7 Å³, has a moment of 1.12 μB, and has 7 Pd at 2.62 to 2.76 Å.", "No site between the atoms was calculated. Each cell was relaxed again after the Rh had been pushed 0.3 Å off its place, so that no symmetry could hold it. That gained no more than 0.02 eV. A lower form may still have been missed. Zero-point motion and the entropy of vibrations are left out.", "The remaining notes are on the crystal's structure and ground state.", "The crystal lies 63 meV per atom above another structure of this formula, one from OQMD in space group R32."]}, "run_times": {"this_property": ["Choice of a supercell: 2 s on 16 vCPUs (AMD EPYC).", "r²SCAN single point (10 atoms, 750 k-points): 13 s on 16 vCPUs (AMD EPYC).", "r²SCAN single point, 10 runs: from 9 s (10 atoms, 750 k-points) to 7.9 min (60 atoms, 5×5×5 k-mesh, spin-polarised) on 16 vCPUs, summing to 30 min.", "r²SCAN relaxation in a fixed cell, 14 runs (60 atoms, 16 k-points): from 41 s (5 steps) to 21 min (spin-polarised, 5 steps) on 16 vCPUs, summing to 46 min.", "Together these used 20 vCPU-hours.", "Its runs, timed or not, include those on the perfect crystal, but not any shared ones behind its elements' energies and its competing phases."]}}